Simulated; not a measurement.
{"formula": "Sr2Au5Zn2", "space_group": "P4/mmm", "property": "plasma frequency and Fermi velocity", "method": {"name": "r²SCAN", "program": "The DFT code and BoltzTraP2 26.3.1", "known_error": "In our tests on 28 metals, its plasma frequencies missed the measured ones by 13% in the median and were mostly too high, most of all in the magnets Fe and FeSn, at 1.7 and 2.6 times the measured."}, "notes": ["BoltzTraP2 interpolated the bands from 256 irreducible k-points. The sums over the Fermi surface are at 300 K, without spin–orbit coupling. The plasma frequency is Drude's, unscreened. All electrons are taken to have one mean free path λ, which isn't calculated. Correlations that make electrons heavier are left out."], "structure": {"cell": {"a": 4.648, "c": 9.004}, "sites": [["Sr", "1a", 0, 0, 0], ["Sr", "1b", 0, 0, 0.5], ["Au", "1c", 0.5, 0.5, 0], ["Au", "4i", 0, 0.5, 0.2343], ["Zn", "2h", 0.5, 0.5, 0.3598]], "relaxed_in": "r²SCAN", "starting_structure": "a calculated one from the Alexandria database"}, "values": {"plasma_frequency_eV": 5.36, "rms_fermi_velocity_1e5_m_per_s": 9.22, "resistivity_times_mean_free_path_1e-16_ohm_m2": 16.4, "lowest_plasma_frequency_eV": 4.64, "highest_plasma_frequency_eV": 5.68, "resistivity_times_mean_free_path_along_best_axis_1e-16_ohm_m2": 14.8, "resistivity_times_mean_free_path_along_worst_axis_1e-16_ohm_m2": 21.1}, "ground_state": {"method": "r²SCAN", "program": "dft", "energy_above_hull_meV_per_atom": 106, "magnetic_order": "none"}, "notes_on_the_results": {"notes": ["The plasma frequency is 5.68 eV in the ab plane and 4.64 along c, with a root mean square of 5.36. On their own k-mesh, these sums have 0.28 states per eV and atom at the Fermi level.", "The resistivity times λ is 14.8 × 10⁻¹⁶ Ω m² in the ab plane and 21.1 along c, with a harmonic mean of 16.4."]}, "run_times": {"this_property": ["r²SCAN single point with band energies, 2 runs (9 atoms, 216 k-points): 19 s (bands at 108 k-points) and 28 s (bands at 50 k-points) on 4 vCPUs.", "r²SCAN single point with band energies, 3 runs (9 atoms, 216 k-points): from 14 s (bands at 320 k-points) to 24 s (bands at 256 k-points) on 16 vCPUs, summing to 52 s.", "BoltzTraP2, band interpolation and Boltzmann transport, 3 runs (9 atoms): from 12 s (8 bands, 256 irreducible k-points) to 16 s (8 bands, 108 irreducible k-points) on 4 vCPUs (AMD EPYC), summing to 44 s.", "Together these used 20 vCPU-minutes."]}}